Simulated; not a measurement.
{"formula": "La2Ga", "space_group": "Pnma", "property": "optical response and colour of a metal", "method": {"name": "r²SCAN", "program": "dft", "known_error": "In our tests on 21 metals, its reflectance near 633 nm missed the measured one by 4 percentage points in the median, but by 19 to 28 in copper, TiN and AuAl₂, and in an earlier test by 38 in VN."}, "notes": ["The spectrum is that of independent particles, without local fields or spin–orbit coupling. The free electrons' damping isn't calculated, but taken as 0.1 eV. The transitions between bands are smeared by 0.1 eV, and their lifetimes, which would smooth peaks and dips, are left out.", "A reflectance is a flat surface's at normal incidence, and the colour is that of its mirror reflection in daylight. They and ε are means over polarisations. The film is free-standing and has that mean ε, and the sunlight is AM1.5G. The sphere is far smaller than the wavelength, and a value for a range is a mean over photon energy.", "r²SCAN misplaces the f levels of La, so the transitions from or to them are unreliable.", "The lowest plasmon is taken as the first energy at which ε₁ rises through zero with an ε₂ under 2, or under 5 if that zero is sharp. The strongest peak of energy loss can lie far higher. Over 8 eV ε₁ often grazes zero, so the plasmon can be many eV wide, and another zero could have counted. Its energy hasn't been tested against measurement."], "caution": "The crystal's structure or ground state is in some doubt; see the notes after the results.", "values": {"unscreened_plasma_energy_of_free_electrons_eV": 2.12, "least_unscreened_plasma_energy_over_polarisations_eV": 1.72, "polarisation_of_plasmon_and_onset": "along b", "lowest_plasmon_eV": 11.91, "interband_onset_eV": null, "reflectance_percent": {"450 nm": 63, "550 nm": 63, "633 nm": 61, "650 nm": 61}, "permittivity_at_633_nm": {"ε1": -3.8, "ε2": 27}, "interband_ε2": {"0.5 eV": 59, "0.75 eV": 47, "1 eV": 49, "1.25 eV": 37, "1.5 eV": 36, "2 eV": 27, "3 eV": 12, "5 eV": 5.2}, "plasmonic_quality_−ε1/ε2_at_633_nm": 0.14, "colour_CIELAB": {"L*": 83, "a*": -1, "b*": 0, "C*": 1}, "sunlight_absorbed_by_an_opaque_piece_percent": 37, "daylight_through_a_10_nm_film_percent": 17, "width_of_hyperbolic_range_eV": 0.0, "absorption_of_a_small_sphere_in_water_um2_per_um3": {"400 to 700 nm": 13, "700 to 1350 nm": 3.8}, "mean_interband_ε2_from_800_to_2500_nm": 45}, "structure": {"cell": {"a": 6.806, "b": 5.276, "c": 9.876}, "sites": [["La", "4c", 0.0047, 0.25, 0.1886], ["La", "4c", 0.2065, 0.25, 0.5812], ["Ga", "4c", 0.2256, 0.25, 0.8992]], "relaxed_in": "r²SCAN", "starting_structure": "a calculated one from the Alexandria database"}, "ground_state": {"method": "r²SCAN", "program": "dft", "energy_above_hull_meV_per_atom": 4, "magnetic_order": "none"}, "notes_on_the_results": {"notes": ["The free electrons' plasma energy is 2.12 eV (1.7 along a, 2.4 along b and 2.1 along c). The plasmon is given for light polarised along b, where the crystal conducts best. That polarisation's ε₁ first rises through zero at 0.36 eV, but with an ε₂ of 71 that is too damped to count as a plasmon. The lowest zero that is sharp, or has little loss, is the plasmon at 11.91 eV.", "For light polarised along b, the ε₂ of the transitions between bands is already over 1 at 0.3 eV, the lowest energy that is looked at, so no onset is given. A clear window, in which it stays under 1 just above the plasmon, is looked for only where the plasmon lies under 5 eV.", "At 633 nm, depending on the polarisation, it reflects 58% along a, 60% along b and 64% along c, a contrast of 6 points.", "The absorption of a small sphere of it in water has no strong, clear peak between 0.5 and 5 eV, but rises to 103 μm² per μm³ by 5 eV. The sphere's plasmon needs ε₁ near −3.5 and a small ε₂.", "From 1.51 eV to 1.68 eV, ε₁ is negative for one polarisation and positive for another, and that is the widest of several such stretches. But to count as hyperbolic it has to be larger in size than ε₂ in both, and no such range is 0.05 eV wide. Within that stretch it comes nearest at 1.59 eV, where ε is −2.9 + 34i along a, −0.64 + 34i along b and 3.1 + 37i along c.", "The remaining notes are on the crystal's structure and ground state.", "Learned potentials relaxed some other structures of this formula and put them higher, and DFT didn't calculate them, so one may still be lower."]}, "run_times": {"this_property": ["r²SCAN single point with independent-particle optics (12 atoms, 180 k-points, 90-point k-mesh for the optics, 264 bands, k·p interpolation between the k-points): 4.2 min on 4 vCPUs (Intel Xeon)."]}}